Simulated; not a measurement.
{"formula": "BeZnSi2As4", "space_group": "I-4", "property": "elastic stiffness", "method": {"name": "r²SCAN, from the stresses under strains of about 1% with the atoms relaxed, at 0 K", "program": "dft", "known_error": "In our tests of r²SCAN on semiconductors and insulators without moments, the bulk modulus was typically 6% from the measured one (167 crystals), and the shear modulus 4%, mostly too high (57)."}, "notes": ["The constants are the independent ones, in Voigt's notation, with x along a and y in the plane of a and b.", "The first three moduli are a polycrystal's, as Hill's means of Reuss's and Voigt's bounds, and they give the sound speeds and the Debye temperature. The hydrostatic bulk modulus is a single crystal's, in the limit of zero pressure. The minimum conductivity is Cahill's estimate of what vibrations alone would carry in the same solid fully disordered, at high temperature, and isn't the crystal's.", "An elastically stable crystal can still have unstable vibrations.", "The remaining notes are on the crystal's structure and ground state.", "The gap in r²SCAN is typically 20 to 30% too narrow, by our tests."], "values": {"bulk_modulus_GPa": 80.2, "shear_modulus_GPa": 55.6, "young_modulus_GPa": 135, "poisson_ratio": 0.22, "elastically_stable": true, "elastic_constants_GPa": {"C11": 133, "C12": 52.1, "C13": 54.4, "C33": 134, "C44": 70.0, "C66": 68.2, "C16": 0.6}, "density_g_per_cm3": 4.43, "hydrostatic_bulk_modulus_GPa": 80.2, "bulk_modulus_bounds_GPa": [80.2, 80.2], "shear_modulus_bounds_GPa": [53.5, 57.6], "universal_anisotropy_index": 0.38, "bulk_over_shear_modulus": 1.44, "young_moduli_along_x_y_z_GPa": [103, 103, 102], "linear_compressibilities_along_x_y_z_per_TPa": [4.22, 4.22, 4.03], "longitudinal_sound_speed_km_per_s": 5.9, "transverse_sound_speed_km_per_s": 3.54, "mean_sound_speed_km_per_s": 3.92, "debye_temperature_K": 429, "minimum_lattice_thermal_conductivity_W_per_m_K": 0.98}, "structure": {"cell": {"a": 5.464, "c": 10.814}, "sites": [["Be", "2a", 0, 0, 0], ["Zn", "2c", 0, 0.5, 0.25], ["Si", "2b", 0, 0, 0.5], ["Si", "2d", 0, 0.5, 0.75], ["As", "8g", 0.2374, 0.248, 0.8802]], "relaxed_in": "r²SCAN", "starting_structure": "a calculated one from the Open Quantum Materials Database"}, "ground_state": {"method": "r²SCAN", "program": "dft", "energy_above_hull_meV_per_atom": 10, "magnetic_order": "none"}, "run_times": {"this_property": ["r²SCAN relaxation in a fixed cell for the elastic constants, 4 runs (8 atoms, 128 k-points, 4 steps): 12 to 18 s each on 16 vCPUs (AMD EPYC), summing to 57 s.", "r²SCAN relaxation in a fixed cell for the elastic constants (8 atoms, 128 k-points, 2 steps): 16 s on 4 vCPUs (AMD EPYC).", "Together these used 16 vCPU-minutes."]}}